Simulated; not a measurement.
{"formula": "InP", "space_group": "F-43m", "property": "point defect", "of": {"defect": "Sb on P's site"}, "method": {"name": "r²SCAN+rVV10 supercell at one k-point, searched from several starting structures in PBEsol, corrected for its size, and set against HSE06's band edges, with the energies of the states that are stable or nearly so from a larger supercell of 128 atoms", "program": "VASP 6.6.1, with our DFT code for the band edges and the permittivity, and pydefect 0.10.1 for the correction", "known_error": "This sort of defect wasn't checked systematically, but donors' levels deeper than 0.1 eV were 0.4 eV from measured ones on average, and anion vacancies' 0.6 eV; formation energies were 0.5 eV off for Schottky and Frenkel pairs, nearly all in halides, and a like calculation of neutral oxygen vacancies was 0.8 eV off; those tests had no larger supercell."}, "notes": ["Charges from +2 to −2 were calculated, in a supercell of 54 atoms whose images lie 12.5 Å apart. There, at one mean-value k-point, away from Γ, VASP relaxed 15 defect structures with PBEsol, and then, with r²SCAN+rVV10, the best at each charge that the defect held. A relaxation stops, often at its first step in the second functional, once it is predicted to gain under 4 meV more in the first or 8 meV in the second, and that gain is counted. One that runs out of steps may have up to 50 meV left. The size correction (after Kumagai and Oba) uses a static permittivity of 12.5.", "An electron that might trap itself beside it wasn't sought. Only the nearest neighbours are listed, so longer bonds may be left out."], "caution": "The crystal's structure or ground state is in some doubt; see the notes after the results.", "structure": {"cell": {"a": 5.886}, "sites": [["In", "4a", 0, 0, 0], ["P", "4c", 0.25, 0.25, 0.25]], "relaxed_in": "r²SCAN+rVV10", "starting_structure": "a measured one from the Crystallography Open Database"}, "values": {"host_band_gap_eV": 1.42, "stable_charges": [0], "transition_levels": [], "formation_energy_with_fermi_level_at_valence_band_top_eV": {"0": 0.39}, "formation_energy_with_fermi_level_in_mid_gap_eV": 0.39, "growth_for_these_energies": {"favours_the_defect": "most", "chemical_potentials_from_elements_at_0_K_eV": {"Sb": -0.4, "P": -0.7}, "in_equilibrium_with": ["solid InSb from the Materials Project"]}}, "ground_state": {"method": "r²SCAN+rVV10", "program": "our DFT code", "energy_above_hull_meV_per_atom": 0, "magnetic_order": "none"}, "notes_on_the_results": {"notes": ["Aligned by the mean electrostatic potential, HSE06's valence-band top lies 0.23 eV below r²SCAN+rVV10's, and its conduction-band bottom 0.12 eV above r²SCAN+rVV10's, whose gap is 1.06 eV with the supercell's settings. Unless it is said below, a deep level stays put while those edges move, so its depth changes by that edge's shift.", "With r²SCAN+rVV10, VASP also relaxed the states that are stable or nearly so in a larger supercell, of 128 atoms whose images lie 16.6 Å apart, and corrected them likewise. That changed their energies by −0.06 eV at 0. The results include those changes, while the structures and any other state's energy are the first cell's. Counting from the valence-band top, the first cell alone gave no level in the gap.", "The defect is neutral at every Fermi level, with no level in the gap.", "At a charge of 0, it has 4 In at 2.72 Å, where P had 4 In at 2.55 Å.", "The functionals r²SCAN+rVV10, HSE06 and DD-RSH-CAM agree that this defect stays neutral, with no donor or acceptor level. These results aren't independent: each hybrid starts from r²SCAN+rVV10's structures and spins and tries no other charge, and r²SCAN+rVV10 takes HSE06's band edges.", "The remaining notes are on the crystal's structure and ground state.", "At its size, the gap in r²SCAN+rVV10 is typically 20 to 40% too narrow, by our tests, and can be under half the real one."]}, "run_times": {"this_property": ["Our DFT code, r²SCAN single point, 2 runs (2 atoms): 2 s (6×6×6 k-mesh) and 3 s (9×9×9 k-mesh) on 4 vCPUs (Intel Xeon).", "Our DFT code, r²SCAN single point with band energies, 3 runs (2 atoms): from 4 s (7×7×7 k-mesh, bands at 4 k-points) to 7 s (6×6×6 k-mesh, bands at 45 k-points) on 4 vCPUs, summing to 17 s.", "Our DFT code, HSE06 single point with band energies (2 atoms, 7×7×7 k-mesh, bands at 2 k-points): 11 s on 16 vCPUs (AMD EPYC).", "Our DFT code, r²SCAN DFPT Γ-point phonons, permittivity and Born charges with their ground state (2 atoms, 432 k-points, 2,000-point k-mesh for the density and further k-points of its own for the field's response): 14 s on 4 vCPUs (AMD EPYC).", "pydefect, finite-size charge corrections, 13 runs: 2 to 3 s each on 4 vCPUs (AMD EPYC), summing to 29 s.", "Its runs, timed or not, include those on the perfect crystal, and any on an element, but not those behind its hull of competing phases."]}}